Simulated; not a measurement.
{"material": "amorphous Al₄₉B₃₉Si₁₂ oxynitride with 35% N", "nominal_atomic_percent": {"Al": 21.05, "B": 16.76, "N": 19.96, "O": 37.07, "Si": 5.16}, "how_its_cells_were_made": "The learned potential PET-MAD-S 1.6 cooled 6 melts of about 99 atoms (starting temperature 3500 to 3800 K) at 97 to 100 K/ps, with its pressure corrected to DFT's, to 45% of their starting temperature, and then to 300 K in a few ps. VASP, in r²SCAN+rVV10 without spin, then relaxed each glass's atoms and volume at 0 K. Springs kept the hot anions from pairing. So fast a quench leaves more disorder than a real glass has, and the composition may really crystallise or unmix.", "caution": "Some of these results are doubtful; see the notes after them.", "cell": "Number 3 of 6. One cell's values scatter about the glass's.", "atoms_in_the_cell": {"Al": 21, "B": 17, "N": 20, "O": 37, "Si": 5}, "structure": {"method": "A learned potential's quench, last relaxed in r²SCAN+rVV10 by our DFT code.", "cubic_cell_side_angstrom": 10.116, "positions_angstrom": {"Al": [[7.42, 1.85, 7.92], [4.98, 0.83, 7.97], [9.57, 5.97, 5.73], [0.93, 8.15, 7.57], [4.78, 2.17, 0.22], [5.45, 5.27, 0.43], [6.98, 8.78, 6.74], [9.51, 2.45, 3.37], [2.21, 6.3, 5.04], [7.15, 1.41, 4.19], [2.97, 9.68, 5.76], [6.05, 8.53, 9.61], [7.94, 8.62, 3.61], [1.67, 10.08, 0.79], [4.28, 1.96, 2.97], [8.71, 4.14, 0.99], [3.76, 3.61, 8.28], [1.17, 5.06, 2.17], [9.76, 9.91, 5.17], [6.52, 4.04, 2.99], [4.06, 4.97, 3.1]], "B": [[4.47, 7.14, 1.23], [4.96, 6.69, 6.35], [1.3, 4.33, 9.56], [3.31, 9.03, 8.61], [9.97, 9.79, 2.3], [6.44, 6.37, 3.57], [9.31, 4.84, 8.32], [2.16, 1.53, 8.9], [1.7, 1.67, 4.72], [7.94, 6.84, 9.08], [2.16, 2.75, 0.85], [0.11, 0.68, 7.73], [0.51, 7.64, 3.67], [1.26, 4.43, 7.12], [6.38, 0.16, 1.75], [7.57, 6.45, 1.5], [2.04, 3.73, 4.58]], "N": [[9.99, 4.73, 7.09], [5.49, 1.93, 4.43], [9.77, 8.87, 3.46], [1.93, 4.11, 0.73], [7.11, 5.02, 1.39], [2.33, 4.85, 3.63], [5.65, 5.41, 3.98], [7.28, 7.13, 2.79], [1.3, 1.77, 0.01], [2.98, 2.44, 4.54], [1.42, 0.4, 5.16], [0.08, 9.23, 0.99], [2.03, 4.31, 8.32], [9.91, 4.2, 9.53], [3.55, 1.77, 8.92], [8.33, 7.03, 0.4], [5.3, 7.05, 0.09], [8.03, 5.59, 8.4], [9.23, 1.52, 8.27], [1.93, 7.67, 3.75]], "O": [[3.94, 9.3, 4.37], [4.69, 9.28, 8.62], [0.66, 6.54, 1.39], [3.22, 2.14, 1.46], [1.46, 1.0, 7.85], [8.78, 1.24, 4.82], [1.91, 4.47, 5.86], [0.32, 7.5, 9.02], [4.19, 8.18, 2.04], [2.57, 9.19, 9.7], [4.09, 5.84, 1.6], [9.98, 9.57, 7.08], [3.72, 6.51, 5.86], [7.85, 5.72, 5.72], [4.05, 0.78, 6.45], [7.04, 10.1, 3.01], [5.41, 1.16, 1.67], [0.82, 2.79, 4.43], [9.82, 4.03, 2.38], [2.47, 10.01, 2.32], [0.87, 7.04, 6.25], [6.65, 0.38, 7.13], [9.99, 1.03, 2.45], [8.1, 8.8, 5.38], [2.67, 8.75, 7.38], [6.08, 1.69, 9.12], [10.0, 6.44, 4.07], [7.35, 8.0, 8.43], [8.5, 2.44, 0.55], [5.62, 7.87, 6.22], [6.71, 9.53, 0.72], [5.59, 5.65, 7.09], [4.84, 3.92, 9.68], [7.74, 2.85, 3.26], [7.23, 3.42, 7.14], [4.46, 3.26, 6.74], [4.93, 3.57, 2.39]], "Si": [[10.0, 7.62, 0.47], [4.34, 2.18, 5.59], [7.1, 5.03, 7.0], [9.75, 2.33, 9.66], [3.08, 8.76, 3.13]]}}, "density": {"method": "The volume that VASP's r²SCAN+rVV10 gave after the learned potential's quench.", "known_error": "It was 4% from the measured density (root mean square) in 45 oxide glasses and dense films.", "g_per_cm3": 2.83}, "thermal_conductivity": {"method": "Calculated by the harmonic theory of Allen and Feldman, in r²SCAN+rVV10 without spin, by our plane-wave PAW DFT code. That relaxed the cell's atoms again at its volume, to 0.003 eV/Å, and found its force constants by perturbation theory, at 500 eV and Γ. They were interpolated to 4×4×4 wavevectors, with the long-ranged forces of the Born charges. A mode's diffusivity sums its couplings to the others by the heat flux, and we gave that sum's delta function a Gaussian's standard deviation of 1.8 meV, which is four spacings of the lower half of the modes. The modes have Bose–Einstein statistics, and the structure is frozen at every temperature. Anharmonicity, the long free paths of sound waves, any electrons' heat and a film's interfaces are left out.", "known_error": "It usually reads low, and it failed its check on films. For about 55 bulk oxide glasses at room temperature, it gave a median 0.8 of the measured value, and 0.65 to 1.1 for eight in ten. About a quarter of those were measured as diffusivities, which we multiplied by our own heat capacities. For 19 oxide and nitride films the median was 0.8 too, but that range was 0.5 to 1.6, and it predicted the changes between one laboratory's films no better than assuming none. In–Zn and In–Ga–Zn oxides read 0.45 to 0.75, and no oxide of Hf or Zr could be checked. Other temperatures are nearly unchecked, and the cold values can be much lower still, as Si₃N₄'s was at 100 K.", "at_300_k_w_per_m_k": 1.19, "along_x_y_and_z_at_300_k_w_per_m_k": [1.29, 1.12, 1.17], "by_temperature_w_per_m_k": {"100 K": 0.479, "150 K": 0.742, "200 K": 0.94, "250 K": 1.09, "300 K": 1.19, "400 K": 1.34, "500 K": 1.42, "600 K": 1.48}}, "dielectric_response": {"method": "Perturbation theory in r²SCAN+rVV10 by our DFT code, on a shifted 2×2×2 mesh, with the ions' part from the harmonic modes at Γ. One soft mode can dominate that part in a cell.", "known_error": "These weren't themselves checked against measurements. In 356 oxide cells both constants were a median 2% above those of a method in VASP, whose static constant erred by about 25% against measured oxides. That one was 1.6 to 1.8 times too high for five of nine films with much La or Zr, and only 0.4 to 0.6 of the four highest measured constants, those of Nb₂O₅, SrTa₂O₆, LaLuO₃ and a bismuth borate.", "electronic_dielectric_constant": 3.13, "static_dielectric_constant": 7.77, "mean_born_charges_e": {"Al": 2.84, "B": 2.07, "N": -2.09, "O": -1.86, "Si": 3.14}}, "notes_on_the_results": {"caution": ["In this cell, as last relaxed in r²SCAN+rVV10 by our DFT code, boron has only two neighbours within 2 Å at 1 of 17 sites. The learned potential's fast quench often leaves such atoms, which a real glass needn't have. In r²SCAN+rVV10, cells with them typically have a harmonic mode at 1,800 to 2,100 cm⁻¹, which cells without them lack."]}, "run_times": ["r²SCAN+rVV10 relaxation, perturbation theory with a field and Allen–Feldman sums in our DFT code (100 atoms): 350 s on 16 vCPUs (AMD EPYC)."]}